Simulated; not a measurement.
{"formula": "CrP2O7", "space_group": "C2/c", "property": "orbital make-up of the electronic states", "method": {"name": "r²SCAN+U (U = 1 eV on Cr), with Löwdin's projections of the states", "program": "our DFT code", "known_error": "In our tests on eleven compounds of Cr to Ni, VASP's U, which acts on other orbitals than our DFT code's, gave the d states 1 to 9 points more of the valence edge, in one made the lowest empty state another band's, and moved the d states' centre up by up to 0.4 eV and the anion's p down by up to 0.6 in the five where those were compared, while another choice of orbitals often changes a share by 10 to 60% of itself."}, "notes": ["Our DFT code projects the states on free atoms' orbitals, made orthogonal by Löwdin's method, and our own script averages over energy, so counts and shares are approximate.", "A shell's centre is the mean energy of the middle 80% of its filled states, over all its element's atoms, and its marks are the means around their 10% and 90% points. Its count includes its share of the bonds, so a formally empty shell has one too.", "What a shell has below the lowest energy that is counted, as in the 2s bands of N, O and F, is left out, so its count can be short.", "Energies are from the valence-band top, and states are counted down to −12 eV. A shell may have gaps between its marks, so its centre is a mean and needn't be a level. Weight in a distant band can pull a mark far out, and the centre too.", "The U lowers the filled states of the shell that it acts on and raises the empty ones, so these figures depend on its size.", "The shares of the highest filled and the lowest empty state are means over any states that are degenerate with them. Those within 0.3 eV can differ, since a flatter band nearby can outweigh that state.", "The rest of the states lies in shells that aren't named, such as most elements' outer s, or in no orbital, as between the atoms. Most metals' empty p shells aren't projected on, so their neighbours' counts and shares take in part of that weight.", "The remaining notes are on the crystal's structure and ground state.", "r²SCAN+U can choose the wrong magnetic order, or give one to a crystal that really has none."], "caution": "The crystal's structure or ground state is in some doubt; see the notes after the results.", "values": {"filled_shells": {"Cr 3d": {"electrons_per_atom": 3.9, "centre_eV": -3.16, "lower_mark_eV": -6.6, "upper_mark_eV": -0.3}, "P 3p": {"electrons_per_atom": 1.1, "centre_eV": -5.73, "lower_mark_eV": -9.0, "upper_mark_eV": -2.3}, "O 2p": {"electrons_per_atom": 4.9, "centre_eV": -3.35, "lower_mark_eV": -7.2, "upper_mark_eV": -0.9}}, "shares_within_0.3_eV_of_the_valence_band_top_percent": {"O 2p": 63, "Cr 3d": 33, "P 3p": 1, "the rest": 3}, "shares_within_0.3_eV_of_the_conduction_band_bottom_percent": {"Cr 3d": 53, "O 2p": 42, "P 3p": 2, "the rest": 3}, "shares_of_the_highest_filled_state_percent": {"O 2p": 59, "Cr 3d": 37, "P 3p": 1, "the rest": 3}, "shares_of_the_lowest_empty_state_percent": {"Cr 3d": 58, "O 2p": 37, "P 3p": 2, "the rest": 4}, "other_spins_edge_below_the_valence_band_top_eV": 0.44, "other_spins_edge_above_the_conduction_band_bottom_eV": 2.2, "top_and_bottom_have_opposite_spins": false}, "structure": {"cell": {"a": 9.441, "b": 8.012, "c": 12.895, "beta": 110.56}, "sites": [["Cr", "8f", 0.1486, 0.228, 0.1491], ["P", "8f", 0.1254, 0.0441, 0.9277], ["P", "8f", 0.1653, 0.4129, 0.3652], ["O", "8f", 0.0193, 0.04, 0.1464], ["O", "8f", 0.0151, 0.3858, 0.3783], ["O", "8f", 0.097, 0.1913, 0.9931], ["O", "8f", 0.18, 0.4178, 0.8187], ["O", "8f", 0.2037, 0.2679, 0.3003], ["O", "8f", 0.208, 0.0978, 0.5146], ["O", "8f", 0.2264, 0.093, 0.8639]], "relaxed_in": "r²SCAN+U (U = 1 eV on Cr)", "starting_structure": "a calculated one from the Alexandria database"}, "ground_state": {"method": "r²SCAN+U", "program": "our DFT code", "energy_above_hull_meV_per_atom": 41, "magnetic_order": "ferromagnetic"}, "notes_on_the_results": {"notes": ["The remaining notes are on the crystal's structure and ground state.", "Another structure of this formula, one from the Materials Project in space group P2_1, lies 17 meV per atom below the crystal.", "The electrons with a U may settle in several states, and this is the lowest that a search found in this cell.", "In our tests on oxides of tetravalent or pentavalent Cr, so narrow a gap in r²SCAN with a U was typically a quarter of HSE06's. So it may be several times too narrow, though the only one that we could set against measurement was too wide."]}, "run_times": {"this_property": ["Our DFT code, r²SCAN+U single point with density of states (40 atoms, 5×5×5 k-mesh, 10×10×10 k-mesh for the density of states, spin-polarised): 8.6 min on 16 vCPUs (Intel Xeon)."]}}